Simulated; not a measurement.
{"formula": "Cs3IrH6", "space_group": "Fm-3m", "property": "effective masses", "method": {"name": "r²SCAN without spin–orbit coupling or phonons, as the bare bands' conductivity masses, averaged over each edge's carriers at 300 K", "program": "The DFT code and BoltzTraP2 26.3.1"}, "notes": ["The distance to the next band is the least at one k-point, among the states within 0.1 eV of the edge.", "Spin–orbit coupling on its heavy atoms can change the masses markedly.", "Spin–orbit coupling splits a degenerate valence top, and in our tests on nine cubic crystals made the holes' density-of-states mass 1.8 times lighter.", "The remaining notes are on the crystal's structure and ground state.", "The gap in r²SCAN is typically 20 to 30% too narrow, by our tests.", "With spin–orbit coupling a gap in r²SCAN is usually too narrow, so it needn't be nearer the real one than the gap without."], "caution": "Some of these results are doubtful; see the notes after them.", "structure": {"cell": {"a": 9.097}, "sites": [["Cs", "4a", 0, 0, 0], ["Cs", "8c", 0.25, 0.25, 0.25], ["Ir", "4b", 0.5, 0.5, 0.5], ["H", "24e", 0.3155, 0, 0]], "relaxed_in": "r²SCAN", "starting_structure": "a calculated one from the Alexandria database"}, "values": {"electron_mass_mₑ": 0.6, "electron_density_of_states_mass_mₑ": 1.2, "effective_density_of_conduction_states_at_300_K_per_cm3": 3.1e+19, "conduction_bottom_at": "Γ", "distance_to_the_next_conduction_band_eV": 0.0, "hole_mass_mₑ": 25, "hole_density_of_states_mass_mₑ": 30, "effective_density_of_valence_states_at_300_K_per_cm3": 4.1e+21, "valence_top_at": "Γ", "distance_to_the_next_valence_band_eV": 0.0}, "ground_state": {"method": "r²SCAN", "program": "dft", "energy_above_hull_meV_per_atom": 0, "magnetic_order": "none"}, "notes_on_the_results": {"notes": ["Two bands meet at the conduction bottom, to within 5 meV.", "Three bands meet at the valence top, to within 5 meV."], "on_the_method": {"known_error": "We have no test on bands as narrow as its holes', whose masses depend strongly on the functional, and whose real carriers often hop as small polarons."}}, "run_times": {"this_property": ["r²SCAN single point with band energies, 4 runs (10 atoms, 4×4×4 k-mesh): from 10 s (bands at 20 k-points) to 20 s (bands at 88 k-points) on 4 vCPUs (AMD EPYC), summing to 50 s.", "r²SCAN single point with band energies, 2 runs (10 atoms, 4×4×4 k-mesh, bands at 320 k-points): 5 to 7 s each on 16 vCPUs.", "BoltzTraP2, band interpolation and Boltzmann transport (10 atoms, 5 bands, 227 irreducible k-points): 11 s on 4 vCPUs (AMD EPYC).", "Together these used 7.3 vCPU-minutes."]}}